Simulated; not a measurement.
{"formula": "CsTlAgCl4", "space_group": "Cmcm", "property": "plasma frequency and Fermi velocity", "method": {"name": "r²SCAN+rVV10", "program": "The DFT code and BoltzTraP2 26.3.1", "known_error": "In our tests on 28 metals, its plasma frequencies missed the measured ones by 13% in the median and were mostly too high, most of all in the magnets Fe and FeSn, at 1.7 and 2.6 times the measured."}, "notes": ["BoltzTraP2 interpolated the bands from 622 irreducible k-points. The sums over the Fermi surface are at 300 K, without spin–orbit coupling. The plasma frequency is Drude's, unscreened. All electrons are taken to have one mean free path λ, which isn't calculated. Correlations that make electrons heavier are left out."], "values": {"plasma_frequency_eV": 1.79, "rms_fermi_velocity_1e5_m_per_s": 3.11, "resistivity_times_mean_free_path_1e-16_ohm_m2": 54.2, "lowest_plasma_frequency_eV": 0.31, "highest_plasma_frequency_eV": 2.23, "resistivity_times_mean_free_path_along_best_axis_1e-16_ohm_m2": 35.8, "resistivity_times_mean_free_path_along_worst_axis_1e-16_ohm_m2": 528}, "structure": {"cell": {"a": 7.094, "b": 16.418, "c": 7.104}, "sites": [["Cs", "4c", 0, 0.1037, 0.25], ["Tl", "4c", 0, 0.3892, 0.25], ["Ag", "4c", 0, 0.746, 0.25], ["Cl", "4c", 0, 0.5856, 0.25], ["Cl", "4c", 0, 0.9036, 0.25], ["Cl", "8d", 0.25, 0.25, 0]], "relaxed_in": "r²SCAN+rVV10", "starting_structure": "a calculated one from the Alexandria database"}, "ground_state": {"method": "r²SCAN+rVV10", "program": "dft", "energy_above_hull_meV_per_atom": 84, "magnetic_order": "none"}, "notes_on_the_results": {"notes": ["The plasma frequency is 2.23 eV along c, 2.13 along a and 0.31 along b, with a root mean square of 1.79. On their own k-mesh, these sums have 0.38 states per eV and atom at the Fermi level.", "The resistivity times λ is 35.8 × 10⁻¹⁶ Ω m² along c, 39.2 along a and 528 along b, with a harmonic mean of 54.2."]}, "run_times": {"this_property": ["r²SCAN+rVV10 single point with band energies, 7 runs (14 atoms, 120 k-points): from 17 s (bands at 42 k-points) to 68 s (bands at 622 k-points) on 16 vCPUs (Intel Xeon), summing to 4.2 min.", "BoltzTraP2, band interpolation and Boltzmann transport, 4 runs (14 atoms, 3 bands): from 3 s (42 irreducible k-points) to 6 s (622 irreducible k-points) on 4 vCPUs (AMD EPYC), summing to 15 s.", "Together these used 68 vCPU-minutes."]}}